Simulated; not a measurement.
{"material": "amorphous Sb₁₉S₈₁", "nominal_atomic_percent": {"S": 81.0, "Sb": 19.0}, "how_its_cells_were_made": "A learned potential (a NEP) cooled 6 melts of about 100 atoms (starting temperature 1200 K) at 0.7 K/ps, under 0.3 GPa, and another, PET-MAD, annealed them. VASP, in r²SCAN+rVV10 without spin, then relaxed each glass's atoms and volume at 0 K. The melts were cooled under a load, which was chosen to bring six trial glasses near their measured densities. So fast a quench leaves more disorder than a real glass has, and the composition may really crystallise or unmix.", "cell": "Number 6 of 6. One cell's values scatter about the glass's.", "atoms_in_the_cell": {"S": 79, "Sb": 18}, "structure": {"method": "A learned potential's quench, last relaxed in r²SCAN+rVV10 by our DFT code.", "cubic_cell_side_angstrom": 13.819, "positions_angstrom": {"S": [[4.55, 10.5, 2.71], [2.57, 7.32, 0.51], [13.66, 12.76, 6.9], [8.29, 7.42, 3.23], [3.84, 3.88, 2.37], [6.55, 6.54, 9.75], [7.04, 8.44, 6.8], [6.17, 8.46, 0.9], [8.46, 5.59, 3.95], [12.83, 9.74, 5.23], [11.86, 3.89, 8.99], [6.55, 4.94, 4.49], [3.14, 9.57, 5.49], [13.01, 11.51, 11.1], [6.5, 12.97, 9.23], [2.93, 10.88, 3.89], [11.03, 0.57, 7.17], [8.21, 6.98, 0.94], [2.34, 2.42, 8.07], [13.0, 5.64, 5.61], [11.64, 8.28, 4.13], [9.1, 1.94, 0.89], [1.63, 2.76, 4.6], [8.48, 10.22, 10.02], [1.78, 0.25, 11.96], [7.09, 13.23, 3.47], [11.57, 0.46, 10.35], [3.53, 8.91, 8.5], [12.27, 3.8, 5.13], [5.22, 4.97, 13.0], [10.47, 12.01, 13.54], [8.31, 0.03, 9.55], [0.3, 8.12, 10.29], [2.31, 10.55, 11.77], [6.41, 3.1, 7.98], [0.85, 2.34, 0.79], [11.85, 6.25, 0.5], [11.14, 4.04, 10.85], [13.62, 8.51, 12.24], [6.53, 13.13, 13.24], [9.42, 5.42, 7.9], [3.51, 6.8, 8.7], [4.61, 12.5, 13.7], [13.21, 2.95, 13.3], [7.92, 3.64, 11.07], [7.35, 10.03, 1.18], [8.2, 5.08, 0.84], [5.25, 1.55, 11.36], [5.66, 8.65, 12.72], [2.82, 4.37, 4.09], [11.07, 11.64, 3.39], [3.75, 0.96, 8.33], [0.2, 12.21, 1.19], [1.8, 12.77, 6.48], [13.0, 1.0, 6.9], [5.36, 11.63, 6.14], [9.83, 1.41, 12.81], [4.19, 5.94, 7.01], [5.01, 9.83, 9.54], [13.62, 3.07, 3.71], [12.89, 6.75, 3.82], [6.39, 1.34, 13.1], [0.17, 8.57, 6.42], [2.28, 3.77, 11.5], [9.05, 11.15, 6.71], [11.76, 1.1, 1.96], [1.61, 5.51, 0.78], [2.76, 12.96, 8.34], [10.8, 6.99, 12.74], [13.58, 10.23, 1.37], [8.78, 2.17, 5.36], [13.82, 4.52, 8.95], [9.74, 0.53, 2.18], [11.61, 8.88, 12.32], [9.67, 8.74, 9.36], [1.83, 8.02, 5.28], [4.96, 1.84, 5.01], [11.5, 12.3, 9.94], [10.12, 0.6, 5.28]], "Sb": [[12.97, 13.13, 3.28], [3.92, 6.91, 12.28], [0.83, 2.37, 10.07], [6.63, 10.88, 4.12], [1.0, 10.47, 9.72], [9.46, 8.77, 6.82], [8.96, 5.9, 10.24], [8.59, 2.47, 8.85], [3.7, 12.56, 11.4], [2.96, 2.06, 13.18], [11.11, 10.27, 1.29], [6.89, 10.78, 7.99], [13.69, 5.38, 12.82], [6.87, 0.43, 5.72], [5.99, 2.88, 3.11], [5.47, 4.08, 10.63], [11.95, 0.16, 13.17], [6.76, 5.68, 7.38]]}}, "density": {"method": "The volume that VASP's r²SCAN+rVV10 gave after the learned potential's quench.", "known_error": "It was about 4% under the measured density in 32 chalcogenide glasses and films.", "g_per_cm3": 2.97}, "thermal_conductivity": {"method": "Calculated by the harmonic theory of Allen and Feldman, in r²SCAN+rVV10 without spin, by our plane-wave PAW DFT code. That relaxed the cell's atoms again at its volume, to 0.003 eV/Å, and found its force constants by perturbation theory, at 300 eV and Γ. They were interpolated to 4×4×4 wavevectors. The long-ranged forces of the Born charges are left out in this cell, where the filled and empty levels at that k-point, which may be a defect's, lie within 0.5 eV, and the levels there are smeared by 0.05 eV. A mode's diffusivity sums its couplings to the others by the heat flux, and we gave that sum's delta function a Gaussian's standard deviation of 0.55 meV, which is four spacings of the lower half of the modes. The modes have Bose–Einstein statistics, and the structure is frozen at every temperature. Anharmonicity, the long free paths of sound waves, any electrons' heat and a film's interfaces are left out.", "known_error": "It usually reads low, and it failed its check on changes. For about 35 chalcogenide glasses and films at room temperature, it gave a median of about 0.75 of the measured value, and 0.6 to 1.15 for eight in ten. Most bulk selenides read about 0.7, as did Ge₂Sb₂Te₅, the best-measured film, while one laboratory's films and two Te-rich glasses mostly read high. It followed the changes among bulk Ge–Ga–Se glasses, but among like tellurides it did worse than assuming none. Other temperatures are unchecked, and many such glasses soften or crystallise below 600 K.", "cautions": ["Some of these results are doubtful; see the notes after them."], "at_300_k_w_per_m_k": 0.16, "along_x_y_and_z_at_300_k_w_per_m_k": [0.17, 0.178, 0.132], "by_temperature_w_per_m_k": {"100 K": 0.141, "150 K": 0.151, "200 K": 0.156, "250 K": 0.159, "300 K": 0.16, "400 K": 0.161, "500 K": 0.162, "600 K": 0.163}, "notes_on_the_results": {"cautions": ["In this cell, some interpolated modes away from Γ are imaginary, and are left out."]}}, "run_times": ["r²SCAN+rVV10 relaxation, perturbation theory and Allen–Feldman sums in our DFT code (97 atoms): 435 s on 16 vCPUs (AMD EPYC)."]}